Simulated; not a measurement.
{"formula": "Fr2LiLuI6", "space_group": "Fm-3m", "property": "relaxed structure and formation energy", "method": {"name": "r²SCAN+rVV10", "program": "our DFT code", "known_error": "On compounds with a large volume per atom in our tests, it missed measured formation enthalpies by 0.06 eV per atom and volumes by 1.7% on average."}, "notes": ["A learned potential took the relaxation's first steps, and DFT finished it. No distortion of lower symmetry was looked for, except any that an order of spins or orbitals brings, so the crystal may be unstable against one.", "The values with spin–orbit coupling rest on a further run, with no atom moved. All the others leave it out. In our tests on six compounds, our DFT code and VASP differed by 0.01 eV per atom on average in the coupling's effect on the formation energy.", "The hull is built from a list of measured and predicted phases of these elements, in the same method. Most of those were relaxed by a learned potential and then loosely by DFT, which in a few left the potential's cell as it was.", "Our list of phases has no other structure of this formula, so none was compared.", "Nearly all the compounds of Fr from which the hull is built are copies of like elements' compounds, so a missing competing phase is likelier than usual.", "Francium has no stable isotope, so this crystal is radioactive.", "The gap of a halide in r²SCAN+rVV10 is typically 25 to 35% too narrow, by our tests.", "With spin–orbit coupling a gap in r²SCAN+rVV10 is usually too narrow, so it needn't be nearer the real one than the gap without."], "values": {"formation_energy_eV_per_atom": -1.622, "energy_above_hull_meV_per_atom": 0, "band_gap_eV": 3.67, "gap_is_direct": true, "least_direct_gap_eV": 3.67, "density_g_per_cm3": 5.59, "volume_Å3_per_atom": 41.3, "magnetic_order": "none", "formation_energy_with_spin_orbit_eV_per_atom": -1.606, "band_gap_with_spin_orbit_eV": 3.42, "least_direct_gap_with_spin_orbit_eV": 3.42, "dimensions_of_bonding": 3, "is_polar": false, "nearest_neighbours_Å": {"Lu–I": 2.95, "Li–I": 2.96, "Fr–I": 4.18}, "neighbours": {"Fr": "12 I at 4.18 Å [FrI₁₂ cuboctahedron]", "Li": "6 I at 2.96 Å [LiI₆ octahedron]", "Lu": "6 I at 2.95 Å [LuI₆ octahedron]", "I": "1 Lu at 2.95 Å, 1 Li at 2.96 Å and 4 Fr at 4.18 Å"}, "lowest_mixture_of_other_formulas": [{"formula": "Fr3Lu2I9", "space_group": "P6_3/mmc", "share_of_atoms": 0.467, "formation_energy_eV_per_atom": -1.672, "structure_is_by_analogy": true}, {"formula": "Fr3LuI6", "space_group": "P4_2/m", "share_of_atoms": 0.333, "formation_energy_eV_per_atom": -1.703, "structure_is_by_analogy": true}, {"formula": "LiI", "space_group": "Fm-3m", "share_of_atoms": 0.2, "formation_energy_eV_per_atom": -1.365, "structure_is_from": "the Materials Project"}], "energy_above_that_mixture_meV_per_atom": -1}, "structure": {"cell": {"a": 11.821}, "sites": [["Fr", "8c", 0.25, 0.25, 0.25], ["Li", "4a", 0, 0, 0], ["Lu", "4b", 0.5, 0.5, 0.5], ["I", "24e", 0.2502, 0, 0]], "relaxed_in": "r²SCAN+rVV10", "before_relaxation": {"source": "a guess, made by putting other elements into another crystal's structure, with its cell estimated from like compounds, by learned potentials and a fit to DFT's volumes", "space_group": "Fm-3m", "cell": {"a": 12.008}, "sites": [["Fr", "8c", 0.25, 0.25, 0.25], ["Li", "4a", 0, 0, 0], ["Lu", "4b", 0.5, 0.5, 0.5], ["I", "24e", 0.2501, 0, 0]]}}, "notes_on_the_results": {"notes": ["Through its 6 I, Li shares corners with 6 Lu. Through its 6 I, Lu shares corners with 6 Li. That count leaves out Fr.", "The formation energy is relative to bcc Fr (a calculated form, as the solid has never been made), bcc Li, hcp Lu (ferromagnetic in r²SCAN+rVV10, unlike the real metal; the moments lower that metal by about 25 meV per Lu atom) and solid I₂.", "The relaxed crystal is itself among the listed phases, one built by analogy with a form of Cs₂LiYI₆.", "No moments survive from a start with parallel spins.", "The band gap is direct, at Γ."]}, "run_times": {"relaxation_and_ground_state": ["The learned potential PET-MAD, first guess at the structure, which DFT may not use (10 atoms): 14 s on 4 vCPUs (AMD EPYC).", "Our DFT code, r²SCAN+rVV10 single point, 2 runs (10 atoms): 30 s (16 k-points) and 45 s (3×3×3 k-mesh, spin-polarised) on 4 vCPUs (Intel Xeon).", "Our DFT code, r²SCAN+rVV10 relaxation (10 atoms, 3×3×3 k-mesh, 7 steps): 2.6 min on 4 vCPUs (Intel Xeon).", "Our DFT code, r²SCAN+rVV10 relaxation (10 atoms, 5×5×5 k-mesh, 2 steps): 29 s on 16 vCPUs (Intel Xeon).", "Our DFT code, r²SCAN+rVV10 single point with band energies, 2 runs (10 atoms, 3×3×3 k-mesh): 23 s (bands at 2 k-points) and 46 s (bands at 22 k-points) on 4 vCPUs (Intel Xeon).", "Our DFT code, r²SCAN+rVV10+SOC single point with band energies, 2 runs (10 atoms, 16 k-points): 78 s (bands at 6 k-points) and 2.1 min (with a search for the band edges over many further k-points) on 16 vCPUs (Intel Xeon).", "Together these used 83 vCPU-minutes."]}}